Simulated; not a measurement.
{"formula": "SrCa2Po3", "space_group": "Immm", "property": "effective masses", "method": {"name": "r²SCAN+rVV10 without spin–orbit coupling or phonons, as the bare bands' conductivity masses, averaged over each edge's carriers at 300 K", "program": "The DFT code and BoltzTraP2 26.3.1", "known_error": "Without spin–orbit coupling, masses in compounds of Tl, Pb, Bi, Po or At can be far off, and in our tests on two lead chalcogenides were about four times the measured ones or more."}, "notes": ["A carrier's mass is the harmonic mean over directions.", "The distance to the next band is the least at one k-point, among the states within 0.1 eV of the edge.", "Spin–orbit coupling on its heavy atoms can change the masses markedly.", "Coordinates of k are in the reciprocal axes of the conventional cell.", "The remaining notes are on the crystal's structure and ground state.", "Nearly all the compounds of Po from which the hull is built are copies of like elements' compounds, so a missing competing phase is likelier than usual.", "Without spin–orbit coupling, the gap in r²SCAN+rVV10 of a compound of Pb, Bi or Po can be far wider than the real one, as it is in PbTe and Bi₂Te₃.", "With spin–orbit coupling a gap in r²SCAN+rVV10 is usually too narrow, so it needn't be nearer the real one than the gap without."], "values": {"electron_mass_mₑ": 0.36, "electron_masses_by_direction_mₑ": {"along a": 0.35, "along c": 0.36, "along b": 0.37}, "electron_density_of_states_mass_mₑ": 0.9, "effective_density_of_conduction_states_at_300_K_per_cm3": 2.1e+19, "conduction_bottom_at": "zone-boundary point k = (0, 0, 1)", "distance_to_the_next_conduction_band_eV": 0.42, "hole_mass_mₑ": 0.55, "hole_masses_by_direction_mₑ": {"along b": 0.51, "along a": 0.58, "along c": 0.58}, "hole_density_of_states_mass_mₑ": 0.85, "effective_density_of_valence_states_at_300_K_per_cm3": 2e+19, "valence_top_at": "Γ", "distance_to_the_next_valence_band_eV": 0.0}, "structure": {"cell": {"a": 4.665, "b": 6.622, "c": 14.008}, "sites": [["Sr", "2a", 0, 0, 0], ["Ca", "4i", 0, 0, 0.3345], ["Po", "2d", 0.5, 0, 0.5], ["Po", "4j", 0.5, 0, 0.1737]], "relaxed_in": "r²SCAN+rVV10", "starting_structure": "a guess, made by putting other elements into another crystal's structure, with its cell estimated from like compounds, by learned potentials and a fit to DFT's volumes"}, "ground_state": {"method": "r²SCAN+rVV10", "program": "dft", "energy_above_hull_meV_per_atom": 9, "magnetic_order": "none"}, "run_times": {"this_property": ["r²SCAN+rVV10 single point with band energies (6 atoms, 48 k-points, bands at 50 k-points): 36 s on 4 vCPUs (Intel Xeon).", "r²SCAN+rVV10 single point with band energies, 5 runs (6 atoms, 48 k-points): from 11 s (bands at 256 k-points) to 33 s (bands at 253 k-points) on 16 vCPUs, summing to 1.9 min.", "BoltzTraP2, band interpolation and Boltzmann transport (6 atoms, 5 bands, 715 irreducible k-points): 28 s on 4 vCPUs (AMD EPYC).", "Together these used 35 vCPU-minutes."]}}